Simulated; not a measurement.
{"series": "Ru in place of Al at the grain boundaries of Al3Sc (L12)", "what_changes": "the boundary", "about": "These values are gathered from the members' own records, and the series may have further members that aren't given here. A pair of members is compared in the methods that have both. The methods disagree on it if two put it in opposite orders, each by more than any stated margin, and it's otherwise too close to tell if one is within that margin. Signs are counted likewise. A percentage is null where the mean size is within the margin. Agreement between methods doesn't show that they're right.", "quantities": [{"quantity": "segregation energy, in eV: the guest's lowest form at the boundary less its lowest in the bulk, so negative where it's bound", "methods_and_checks": ["r²SCAN relaxations, from a learned potential's search, with the other methods as single points on those structures, scaled to their own lattices. They're at 0 K, with one guest in a small periodic cell. A guest is kept to its named sort of site, in the bulk too, though it may prefer another. In our tests on 6 cases in conducting compounds, twice the area moved the lowest segregation energy by 0.03 eV on average (3% of the mean size, and at most 0.05 eV), and the change in the work of separation by 0.02 eV on average (2% of the mean size, and at most 0.03 eV). Harder searches on other potentials found a form over 0.05 eV lower, in the bulk or at the boundary, in 1 of 20 random cases, and on the faces in 1 of 20. The wider cells were of NiAl, RuAl and TiN, the searches were in those, ZrN and TaN, and neither had a silicide or an antisite. Too few measurements could be compared to pass or fail our segregation energies in conducting compounds. Against the only one, a loosely measured free energy in NiAl, r²SCAN bound the guest too strongly, by 438% of the measured size."], "members": [{"member": "Σ11 (113)[1-10] symmetric tilt boundary", "r²SCAN": 0.08, "PBEsol": 0.15, "RPBE": 0.17}, {"member": "Σ5 (210)[001] symmetric tilt boundary", "r²SCAN": -0.97, "PBEsol": -0.88, "RPBE": -0.85}, {"member": "Σ3 (112)[1-10] symmetric tilt boundary", "r²SCAN": -0.21, "PBEsol": -0.21, "RPBE": -0.14}, {"member": "Σ5 (310)[001] symmetric tilt boundary", "r²SCAN": -1.64, "PBEsol": -1.51, "RPBE": -1.41}], "agreement": {"margin": 0.05, "all methods": {"on_each_member's_sign": {"agree": 4, "disagree": 0}, "on_each_pair's_order": {"agree": 6, "disagree": 0}}, "PBEsol against r²SCAN": {"on_each_member's_sign": {"agree": 4, "disagree": 0}, "on_each_pair's_order": {"agree": 6, "disagree": 0}, "mean_difference": 0.0725, "mean_absolute_difference_as_percent_of_the_mean_size": 10.0, "mean_absolute_difference_in_changes_between_members_as_percent_of_their_mean_size": 6.9}, "RPBE against r²SCAN": {"on_each_member's_sign": {"agree": 4, "disagree": 0}, "on_each_pair's_order": {"agree": 6, "disagree": 0}, "mean_difference": 0.128, "mean_absolute_difference_as_percent_of_the_mean_size": 17.6, "mean_absolute_difference_in_changes_between_members_as_percent_of_their_mean_size": 8.6}}}, {"quantity": "change in the ideal work of separation, in eV for each guest, when the boundary is parted into two free faces, with the guest in its lowest form on or just under either face", "methods_and_checks": ["r²SCAN relaxations, from a learned potential's search, with the other methods as single points on those structures, scaled to their own lattices. They're at 0 K, with one guest in a small periodic cell. A guest is kept to its named sort of site, in the bulk too, though it may prefer another. In our tests on 6 cases in conducting compounds, twice the area moved the lowest segregation energy by 0.03 eV on average (3% of the mean size, and at most 0.05 eV), and the change in the work of separation by 0.02 eV on average (2% of the mean size, and at most 0.03 eV). Harder searches on other potentials found a form over 0.05 eV lower, in the bulk or at the boundary, in 1 of 20 random cases, and on the faces in 1 of 20. The wider cells were of NiAl, RuAl and TiN, the searches were in those, ZrN and TaN, and neither had a silicide or an antisite. Too few measurements could be compared to pass or fail our changes to cohesion in conducting compounds. r²SCAN had the right sign for 0 of 2 guests that mechanical tests find to strengthen NiAl's boundaries, or for 2 of 2 with the guest left where the cut finds it. No other compound was checked."], "members": [{"member": "Σ11 (113)[1-10] symmetric tilt boundary", "r²SCAN": 0.07, "PBEsol": 0.02, "RPBE": 0.06}, {"member": "Σ5 (210)[001] symmetric tilt boundary", "r²SCAN": 0.85, "PBEsol": 0.8, "RPBE": 0.8}, {"member": "Σ3 (112)[1-10] symmetric tilt boundary", "note": "In r²SCAN, on the faces, the cell without the guest is magnetic, which may be an artefact. ", "r²SCAN": -0.23, "PBEsol": -0.09, "RPBE": -0.2}, {"member": "Σ5 (310)[001] symmetric tilt boundary", "r²SCAN": 0.88, "PBEsol": 0.83, "RPBE": 0.78}], "agreement": {"margin": 0.05, "all methods": {"on_each_member's_sign": {"agree": 3, "disagree": 0, "too_close_to_tell": 1}, "on_each_pair's_order": {"agree": 5, "disagree": 0, "too_close_to_tell": 1}}, "PBEsol against r²SCAN": {"on_each_member's_sign": {"agree": 3, "disagree": 0, "too_close_to_tell": 1}, "on_each_pair's_order": {"agree": 5, "disagree": 0, "too_close_to_tell": 1}, "mean_difference": -0.0025, "mean_absolute_difference_as_percent_of_the_mean_size": 14.3, "mean_absolute_difference_in_changes_between_members_as_percent_of_their_mean_size": 13.9}, "RPBE against r²SCAN": {"on_each_member's_sign": {"agree": 4, "disagree": 0}, "on_each_pair's_order": {"agree": 5, "disagree": 0, "too_close_to_tell": 1}, "mean_difference": -0.0325, "mean_absolute_difference_as_percent_of_the_mean_size": 9.4, "mean_absolute_difference_in_changes_between_members_as_percent_of_their_mean_size": 10.5}}}]}